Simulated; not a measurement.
{"formula": "BiCu3O2(SeO3)2Cl", "space_group": "Pmmn", "property": "one free layer's structure and bands, and the energy to peel it off the crystal", "method": {"name": "r²SCAN+rVV10, with HSE06 for the gap that is marked so", "program": "dft", "known_error": "Layers with moments or a Hubbard U are all but untested against measurement, and in our tests of r²SCAN+rVV10 on others its exfoliation energies lay within the wide scatter of measurements for three crystals and 35% under the one measurement for a fourth, the gaps of 11 monolayers were on average a fifth narrower than tunnelling spectra give on a substrate (which itself narrows them), and the ionisation energies of three dichalcogenides were within 0.15 eV of the usual values on a substrate, so that with the narrow gaps their affinities came out 0.4 to 0.6 eV too large, while wide-gap BN's ionisation energy was 1.5 eV too small. Those tests were all without HSE06."}, "notes": ["The layer's other figures leave out spin–orbit coupling.", "The free layer keeps the order of spins that it has within the crystal, and no other was tried.", "The layer was relaxed with about 14 Å of vacuum between its images, keeping its symmetry, and wasn't tested for distortions or unstable vibrations. Its cell is converged to about 0.3% by its stress, with any steps made between relaxations in fixed cells.", "The space group and the ground state are the bulk crystal's, as are the sizes of the errors in the later notes, though their warnings about the method hold for the layer too.", "The remaining notes are on the crystal's structure and ground state.", "Without a U, the gap in r²SCAN+rVV10 of a compound with moments on an open d shell can be several times too narrow.", "r²SCAN+rVV10 can choose the wrong magnetic order, or give one to a crystal that really has none."], "caution": "Some of these results are doubtful; see the notes after them.", "values": {"exfoliation_energy_meV_per_Å2": 43.4, "exfoliation_energy_meV_per_atom": 88, "layer_band_gap_eV": 1.0, "layer_gap_is_direct": true, "layer_valence_top_at": "Γ", "layer_conduction_bottom_at": "Γ", "layer_band_gap_hse06_eV": 3.15, "layer_band_gap_with_spin_orbit_eV": 0.97, "layer_ionisation_energy_eV": 5.35, "layer_electron_affinity_eV": 4.35, "layer_magnetic_order": "ferromagnetic", "layer_net_moment_μB_per_formula_unit": 3.0, "layer_thickness_between_outermost_nuclei_Å": 6.04, "layer_strain_when_freed_percent": {"least": -1.6, "greatest": 1.0}, "layer_spacing_in_the_crystal_Å": 7.19, "shortest_contact_between_layers_Å": 2.74}, "structure": {"free_layer": {"layer_group_in_its_standard_setting": "pmmn", "cell": {"a": 6.193, "b": 9.723, "gamma": 90.0}, "columns": ["element", "x", "y", "height_Å", "moment_within_its_sphere_μB"], "atoms": [["Bi", 0.25, 0.25, -1.657, 0.0], ["Bi", 0.75, 0.75, 1.657, 0.0], ["Cu", 0.75, 0.75, -1.572, 0.68], ["Cu", 0.0, 0.0, 0.0, 0.68], ["Cu", 0.0, 0.5, 0.0, 0.68], ["Cu", 0.5, 0.0, 0.0, 0.68], ["Cu", 0.5, 0.5, 0.0, 0.68], ["Cu", 0.25, 0.25, 1.572, 0.68], ["Se", 0.75, 0.05, -2.845, 0.01], ["Se", 0.75, 0.45, -2.845, 0.01], ["Se", 0.25, 0.55, 2.845, 0.01], ["Se", 0.25, 0.95, 2.845, 0.01], ["Cl", 0.25, 0.75, -0.883, 0.02], ["Cl", 0.75, 0.25, 0.883, 0.02], ["O", 0.75, 0.6192, -3.018, 0.06], ["O", 0.75, 0.8809, -3.018, 0.06], ["O", 0.5348, 0.0804, -1.792, 0.06], ["O", 0.5348, 0.4196, -1.792, 0.06], ["O", 0.9652, 0.0804, -1.792, 0.06], ["O", 0.9652, 0.4196, -1.792, 0.06], ["O", 0.75, 0.6166, -0.11, 0.23], ["O", 0.75, 0.8834, -0.11, 0.23], ["O", 0.25, 0.1166, 0.11, 0.23], ["O", 0.25, 0.3834, 0.11, 0.23], ["O", 0.0348, 0.5804, 1.792, 0.06], ["O", 0.0348, 0.9196, 1.792, 0.06], ["O", 0.4652, 0.5804, 1.792, 0.06], ["O", 0.4652, 0.9196, 1.792, 0.06], ["O", 0.25, 0.1192, 3.018, 0.06], ["O", 0.25, 0.3808, 3.018, 0.06]], "relaxed_in": "r²SCAN+rVV10"}, "bulk_crystal": {"origin_choice": 2, "cell": {"a": 6.296, "b": 9.625, "c": 7.19}, "sites": [["Bi", "2a", 0.25, 0.25, 0.2478], ["Cu", "2a", 0.25, 0.25, 0.7928], ["Cu", "4c", 0, 0, 0], ["Se", "4e", 0.25, 0.5565, 0.6053], ["Cl", "2b", 0.25, 0.75, 0.1437], ["O", "4e", 0.25, 0.1134, 0.9901], ["O", "4e", 0.25, 0.1184, 0.5863], ["O", "8g", 0.0391, 0.5823, 0.7521]], "relaxed_in": "r²SCAN+rVV10", "starting_structure": "a measured one from the Crystallography Open Database"}}, "ground_state": {"method": "r²SCAN+rVV10", "program": "dft", "energy_above_hull_meV_per_atom": 0, "magnetic_order": "ferromagnetic", "kind_of_order_is_decided_in_this_method": false}, "notes_on_the_results": {"notes": ["Where the edges lie is less sure than the gap, since other valleys may come close.", "In HSE06, by the DFT code, at the same positions and without spin–orbit coupling, the layer's gap is 3.15 eV. The crystal's gap in HSE06 is 3.27 eV.", "In the DFT code's r²SCAN+rVV10, the layer's gap is 0.97 eV with spin–orbit coupling and 1.00 eV without. The run with the coupling was started with the spins along the layer's normal.", "The shortest contact between the crystal's layers is Bi–O, which may be partly a chemical bond, unlike those in the van der Waals crystals of our tests.", "The remaining notes are on the crystal's structure and ground state.", "The magnetic order is undecided, since the lowest states are too close to rank with confidence.", "The gap depends on the order: in r²SCAN+rVV10 and on the same k-points, another state, with opposed spins and no net moment, has a gap that is 0.07 eV wider."]}, "run_times": {"this_property": ["r²SCAN+rVV10 single point, 14 runs (30 atoms, spin-polarised): from 20 s (48 k-points) to 28 s (12 k-points, cell with vacuum) on 16 vCPUs, summing to 5.5 min.", "r²SCAN+rVV10 relaxation in a fixed cell, 4 runs (30 atoms, 12 k-points, spin-polarised, cell with vacuum): from 31 s to 42 s (both of those: 5 steps) on 16 vCPUs (AMD EPYC), summing to 2.5 min.", "r²SCAN+rVV10 single point with band energies, 5 runs (30 atoms, spin-polarised, cell with vacuum): from 33 s (6 k-points, bands at 15 k-points) to 66 s (12 k-points, bands at 39 k-points) on 16 vCPUs (AMD EPYC), summing to 4.6 min.", "HSE06 single point with band energies, 2 runs (30 atoms, spin-polarised): 50 s (24 k-points, bands at 2 k-points) and 80 s (6 k-points, bands at 3 k-points, cell with vacuum) on 32 vCPUs (AMD EPYC).", "r²SCAN+rVV10+SOC single point with band energies (30 atoms, 6 k-points, bands at 15 k-points, cell with vacuum): 87 s on 16 vCPUs (AMD EPYC).", "Together these used 4.9 vCPU-hours."]}}